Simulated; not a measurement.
{"formula": "Ti2IrGa3", "space_group": "P6_3/mmc", "property": "plasma frequency and Fermi velocity", "method": {"name": "r²SCAN", "program": "The DFT code and BoltzTraP2 26.3.1", "known_error": "In our tests on 28 metals, its plasma frequencies missed the measured ones by 13% in the median and were mostly too high, most of all in the magnets Fe and FeSn, at 1.7 and 2.6 times the measured."}, "notes": ["BoltzTraP2 interpolated the bands from 684 irreducible k-points. The sums over the Fermi surface are at 300 K, without spin–orbit coupling, averaged over magnetic domains. The plasma frequency is Drude's, unscreened. All electrons are taken to have one mean free path λ, which isn't calculated. Correlations that make electrons heavier are left out.", "These are the figures of the magnetic order that is given, and can change much with that order."], "caution": "The crystal's structure or ground state is in some doubt; see the notes after the results.", "structure": {"cell": {"a": 4.313, "c": 11.505}, "sites": [["Ti", "4e", 0, 0, 0.1321], ["Ir", "2c", "1/3", "2/3", 0.25], ["Ga", "2d", "1/3", "2/3", 0.75], ["Ga", "4f", "1/3", "2/3", 0.0255]], "relaxed_in": "r²SCAN", "starting_structure": "a calculated one from the Alexandria database"}, "values": {"plasma_frequency_eV": 2.34, "rms_fermi_velocity_1e5_m_per_s": 2.66, "resistivity_times_mean_free_path_1e-16_ohm_m2": 25.6, "lowest_plasma_frequency_eV": 2.0, "highest_plasma_frequency_eV": 2.91, "resistivity_times_mean_free_path_along_best_axis_1e-16_ohm_m2": 19.6, "resistivity_times_mean_free_path_along_worst_axis_1e-16_ohm_m2": 30.2}, "ground_state": {"method": "r²SCAN", "program": "dft", "energy_above_hull_meV_per_atom": 19, "magnetic_order": "antiferromagnetic"}, "notes_on_the_results": {"notes": ["The plasma frequency is 2.00 eV in the ab plane and 2.91 along c, with a root mean square of 2.34. On their own k-mesh, these sums have 0.46 states per eV and atom at the Fermi level.", "The resistivity times λ is 30.2 × 10⁻¹⁶ Ω m² in the ab plane and 19.6 along c, with a harmonic mean of 25.6.", "The remaining notes are on the crystal's structure and ground state.", "Only some starts reach its moments, and DFT often gives such a metal moments that the real one lacks, so this one's may not be real."]}, "run_times": {"this_property": ["r²SCAN single point with band energies, 8 runs (24 atoms, 240 k-points, spin-polarised): from 47 s (bands at 46 k-points) to 2.9 min (bands at 320 k-points) on 16 vCPUs (AMD EPYC), summing to 15 min.", "BoltzTraP2, band interpolation and Boltzmann transport, 4 runs (24 atoms, 20 bands): from 3 s (46 irreducible k-points) to 6 s (684 irreducible k-points) on 4 vCPUs (AMD EPYC), summing to 18 s.", "Together these used 3.9 vCPU-hours."]}}